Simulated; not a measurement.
{"formula": "Y2Mn4Ga3C3", "space_group": "C2", "property": "magnetic ground state among collinear orders", "method": {"name": "r²SCAN", "program": "dft", "known_error": "On metals of V to Ni other than oxides and halides in our tests, it told rightly whether a magnet has a net moment or is an antiferromagnet in 82 of 96, made strong magnets' net moments 14% too large on average, and gave moments to 13 of 22 that have no magnetic order. Its competing phases and elements may have used any of our builds. Put on one zero, their energies agreed within 0.13 meV per atom in nine of ten, but about one magnetic run in fifty ended in another state."}, "notes": ["The moments are spins alone, and a site's is that within a sphere whose radius is about 0.4 of its atom's shortest bond.", "A label such as Mn1 counts that element's sites, in the structure's order.", "The polarisation is averaged over about 0.1 eV.", "Moments that are too large can reverse the polarisation's sign, as they do in iron.", "In our tests r²SCAN made most magnetic metals' net moments too large, a few by over half. A weak moment can be several times too large, and even a large one may not be real."], "caution": "Some of these results are doubtful; see the notes after them.", "values": {"magnetic_order": "ferrimagnetic", "kind_of_order_is_decided_in_this_method": false, "net_moment_μB_per_formula_unit": 1.97, "magnetisation_T": 0.14, "site_moments_μB": {"Mn1": -1.91, "Mn2": 2.79, "Mn3": -1.88, "Mn4": 2.79, "Ga1": 0.06, "Ga2": -0.08, "Ga3": 0.06, "Ga4": -0.09}, "spin_polarisation_at_fermi_level_percent": 8, "list_of_orders": [{"order": "spins opposed in none of the Mn–Mn pairs at 2.69 Å, all at 2.73 Å and all at 4.58 Å", "energy_meV_per_magnetic_atom": -15.0}, {"order": "parallel spins", "energy_meV_per_magnetic_atom": 0}, {"order": "spins opposed in all of the Mn–Mn pairs at 2.69 Å, all at 2.73 Å and all at 4.58 Å", "energy_meV_per_magnetic_atom": 11.2}, {"order": "the ground state's order (spins opposed in all of the Mn–Mn pairs at 2.69 Å, all at 2.73 Å and none at 4.58 Å)", "energy_meV_per_magnetic_atom": 13.1}]}, "structure": {"cell": {"a": 9.285, "b": 5.351, "c": 13.516, "beta": 103.12}, "sites": [["Y", "4c", 0.0407, 0, 0.1308], ["Y", "4c", 0.0409, 0.1604, 0.6318], ["Mn", "4c", 0.107, 0.4927, 0.8227], ["Mn", "4c", 0.1105, 0.6796, 0.3244], ["Mn", "4c", 0.2285, 0.4988, 0.1775], ["Mn", "4c", 0.2322, 0.6518, 0.6755], ["Ga", "2a", 0, 0.5079, 0], ["Ga", "2b", 0, 0.6525, 0.5], ["Ga", "4c", 0.2453, 0.2432, 0.9993], ["Ga", "4c", 0.2458, 0.9177, 0.5006], ["C", "4c", 0.0863, 0.3558, 0.2468], ["C", "4c", 0.095, 0.812, 0.7528], ["C", "4c", 0.2438, 0.3222, 0.7554]], "relaxed_in": "r²SCAN", "starting_structure": "a calculated one from the Open Quantum Materials Database"}, "ground_state": {"method": "r²SCAN", "program": "dft", "energy_above_hull_meV_per_atom": 15}, "notes_on_the_results": {"notes": ["By their coarse meshes of k-points, the list's energies can be several meV off.", "The crystal's relaxation began in space group C2/c with 24 atoms in the primitive cell, and didn't keep that symmetry.", "The magnetic order is undecided, since the lowest states are too close to rank with confidence. One of them has opposed spins and no net moment, and the values are for another. Spins are opposed in all of the Mn2–Mn3 pairs at 2.66 Å and in all of the Mn1–Mn4 pairs at 2.66 Å.", "This is the lowest state found from 23 collinear starts. The list's distances and energies, per Mn, are from rougher runs with fewer k-points, on the structure relaxed from parallel spins. With the two compared states relaxed and with the full k-points, this state lies 24 meV per Mn below parallel spins. The order that is lowest in the list ends 0.8 meV per Mn above this one. The list leaves out further states, from +19.5 up.", "This order ends lower than in the list, after a relaxation that shifts atoms by up to 0.11 Å."]}}